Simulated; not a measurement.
{"series": "Wet etching of SiH(OH)₂–SiH₃, with 3 further water molecules", "what_changes": "the etchant", "about": "These values are gathered from the members' own records, and the series may have further members that aren't given here. A pair of members is compared in the methods that have both. The methods disagree on it if two put it in opposite orders, each by more than any stated margin, and it's otherwise too close to tell if one is within that margin. Signs are counted likewise. A percentage is null where the mean size is within the margin. Agreement between methods doesn't show that they're right.", "quantities": [{"quantity": "the free-energy barrier at 25 °C, in kJ/mol, as the largest rise from the separate reactants, their complex or an intermediate", "methods_and_checks": ["Each cluster is a free molecule, whose name gives the bond that breaks after a dash, or as atoms 1 and 2 of its SMILES, and one step's rate isn't a film's etch rate. The functionals' values are def2-TZVPD single points by PySCF 2.15.1, in SMD water unless another continuum is named, on B3LYP-D4's structures, which a learned potential proposed, and with B3LYP-D4's vibrations. Any CCSD(T) is Psi4 1.11's DLPNO, with MP2's correction to the basis limit and ωB97M-V's solvation. The separate reactants are the cluster alone, and the etchant with its waters, each at 1 mol/L but for water, which is pure. Every method's barrier is along the path whose top is the lowest found by ωB97M-V, though it may start from a minimum beside that path, and every method's highest free energy is on that same path, which needn't be the lowest by the other methods. These calculations missed their check against measurements. ωB97M-V's barriers are 13 kJ/mol (17%) off on average for molecules in water, and order 49 of 53 clearly different pairs rightly, but its differences are about as far off as the measured ones are large. Against films' etch rates it's 27 kJ/mol (30%) off for Si, Ge and their compounds, and 44 (54%) too low for metals' oxides. It orders only 24 of 35 clear pairs of films rightly, and wrongly makes nitride faster than silica in dilute HF, and Ge slower than Si in H₂O₂.", {"for": ["OH⁻", "H₃O⁺ (hydrolysis)", "water, helped by H₃PO₄", "water, helped by NH₃", "OH⁻ with N(CH₃)₄⁺"], "about": "Water's own path also runs in such a bath, so a barrier above water's doesn't mean that this etchant slows the step."}, {"for": ["H₃O⁺ (hydrolysis)"], "about": "H₃O⁺ has to stay beside the bond, and one of its own few waters attacks, so its barrier is probably higher than in a bath. "}, {"for": ["HF with H₃O⁺", "F⁻ with NH₄⁺", "HF₂⁻ with NH₄⁺", "OH⁻ with N(CH₃)₄⁺", "H₂O₂ with HF, as an oxidant", "H₂O₂ with F⁻, as an oxidant", "H₂O₂ with NH₃, as an oxidant", "H₂O₂ with HCl, as an oxidant", "peracetic acid with HF, as an oxidant", "H₂SO₅, as an oxidant"], "about": "The etchant's parts start together, and the cost of bringing them together from a dilute bath is left out."}, {"for": ["H₂O₂, as an oxidant", "HO₂⁻, as an oxidant", "peracetic acid, as an oxidant", "H₂O₂ with HF, as an oxidant", "H₂O₂ with F⁻, as an oxidant", "H₂O₂ with NH₃, as an oxidant", "H₂O₂ with HCl, as an oxidant", "peracetic acid with HF, as an oxidant", "H₂SO₅, as an oxidant"], "about": "In our oxidations by peroxides, ωB97M-V is on average 14 kJ/mol (about 12% of the barrier) above CCSD(T) at 100 highest saddles whose O–O is over 1.7 Å, by up to 49, but on average level with it at 292 shorter ones. So a barrier with a long O–O is probably too high, and its choice between two mechanisms with unlike O–O lengths is unreliable."}, {"for": ["H₂O₂, as an oxidant", "HO₂⁻, as an oxidant", "peracetic acid, as an oxidant", "H₂O₂ with HF, as an oxidant", "H₂O₂ with F⁻, as an oxidant", "H₂O₂ with NH₃, as an oxidant", "H₂O₂ with HCl, as an oxidant", "peracetic acid with HF, as an oxidant", "H₂SO₅, as an oxidant", "ClO⁻, as an oxidant"], "about": "The products' complex is the lowest oxidised form that was found, which may lie further steps beyond the last saddle."}, {"for": ["ClO⁻, as an oxidant"], "about": "The search sought only the transfer of the oxidant's O, and not of its Cl, which may be much faster."}], "members": [{"member": "water", "note": "Direct.", "ωB97M-V": 93.9, "PBE0-D3(BJ)": 90.9, "r²SCAN-D4": 85.6, "LC-ωPBE-D3(BJ)": 110.1, "CCSD(T)": 106.9, "ωB97M-V in C-PCM": 101.3}, {"member": "OH⁻", "note": "Associative.", "ωB97M-V": 38.4, "PBE0-D3(BJ)": 46.0, "r²SCAN-D4": 42.6, "LC-ωPBE-D3(BJ)": 39.9, "CCSD(T)": 43.2, "ωB97M-V in C-PCM": 39.2}, {"member": "H₃O⁺ (hydrolysis)", "note": "Direct.", "PBE0-D3(BJ)": 139.5, "r²SCAN-D4": 135.7, "LC-ωPBE-D3(BJ)": 157.9, "CCSD(T)": 153.6, "ωB97M-V in C-PCM": 160.1}, {"member": "HF", "note": "Associative.", "ωB97M-V": 68.4, "PBE0-D3(BJ)": 69.9, "r²SCAN-D4": 64.4, "LC-ωPBE-D3(BJ)": 87.6, "CCSD(T)": 80.1, "ωB97M-V in C-PCM": 75.6}, {"member": "F⁻", "note": "Associative.", "ωB97M-V": 41.2, "PBE0-D3(BJ)": 48.3, "r²SCAN-D4": 44.0, "LC-ωPBE-D3(BJ)": 68.0, "CCSD(T)": 44.9, "ωB97M-V in C-PCM": 31.4}, {"member": "HF₂⁻", "note": "Associative.", "ωB97M-V": 61.2, "PBE0-D3(BJ)": 64.2, "r²SCAN-D4": 55.4, "LC-ωPBE-D3(BJ)": 87.0, "CCSD(T)": 70.9, "ωB97M-V in C-PCM": 58.0}, {"member": "HF with H₃O⁺", "note": "Associative. Its zero leaves out the coming together of HF and H₃O⁺ from a dilute bath, whose free energy is +21 kJ/mol by ωB97M-V at 1 mol/L, from three waters round each.", "ωB97M-V": 97.4, "PBE0-D3(BJ)": 102.1, "r²SCAN-D4": 99.8, "LC-ωPBE-D3(BJ)": 120.5, "CCSD(T)": 106.3, "ωB97M-V in C-PCM": 124.1}, {"member": "F⁻ with NH₄⁺", "note": "Associative. Its zero leaves out the coming together of F⁻ and NH₄⁺ from a dilute bath, whose free energy is −6 kJ/mol by ωB97M-V at 1 mol/L, from three waters round each.", "ωB97M-V": 57.5, "PBE0-D3(BJ)": 60.0, "r²SCAN-D4": 57.2, "LC-ωPBE-D3(BJ)": 82.5, "CCSD(T)": 66.9, "ωB97M-V in C-PCM": 46.9}, {"member": "HF₂⁻ with NH₄⁺", "note": "Associative. Its zero leaves out the coming together of HF₂⁻ and NH₄⁺ from a dilute bath, whose free energy is +11 kJ/mol by ωB97M-V at 1 mol/L, from three waters round each.", "ωB97M-V": 58.9, "PBE0-D3(BJ)": 59.9, "r²SCAN-D4": 55.5, "LC-ωPBE-D3(BJ)": 78.4, "CCSD(T)": 66.7, "ωB97M-V in C-PCM": 56.9}, {"member": "water, helped by H₃PO₄", "note": "Direct.", "ωB97M-V": 102.3, "PBE0-D3(BJ)": 96.7, "r²SCAN-D4": 94.0, "LC-ωPBE-D3(BJ)": 116.3, "ωB97M-V in C-PCM": 102.6}, {"member": "water, helped by NH₃", "note": "Associative.", "ωB97M-V": 54.1, "PBE0-D3(BJ)": 49.7, "r²SCAN-D4": 45.2, "LC-ωPBE-D3(BJ)": 64.0, "ωB97M-V in C-PCM": 52.6}, {"member": "OH⁻ with N(CH₃)₄⁺", "note": "Associative. Its zero leaves out the coming together of C₄H₁₂N⁺ and OH⁻ from a dilute bath, whose free energy is +6 kJ/mol by ωB97M-V at 1 mol/L, from three waters round each. Its record lists a doubt.", "ωB97M-V": 48.5, "PBE0-D3(BJ)": 54.0, "r²SCAN-D4": 48.8, "LC-ωPBE-D3(BJ)": 53.1, "ωB97M-V in C-PCM": 48.4}, {"member": "NH₂O⁻", "note": "Associative.", "ωB97M-V": 32.0, "PBE0-D3(BJ)": 41.6, "r²SCAN-D4": 41.7, "LC-ωPBE-D3(BJ)": 47.3, "CCSD(T)": 37.8, "ωB97M-V in C-PCM": 36.9}, {"member": "H₂O₂, as an oxidant", "note": "Oxidation in several steps.", "ωB97M-V": 98.7, "PBE0-D3(BJ)": 81.4, "r²SCAN-D4": 53.8, "LC-ωPBE-D3(BJ)": 120.4, "CCSD(T)": 95.5, "ωB97M-V in C-PCM": 93.9}, {"member": "HO₂⁻, as an oxidant", "note": "Oxidation in several steps.", "ωB97M-V": 28.4, "PBE0-D3(BJ)": 35.8, "r²SCAN-D4": 29.1, "LC-ωPBE-D3(BJ)": 53.9, "CCSD(T)": 32.2, "ωB97M-V in C-PCM": 26.0}, {"member": "peracetic acid, as an oxidant", "note": "Oxidation in several steps.", "ωB97M-V": 71.9, "PBE0-D3(BJ)": 64.0, "r²SCAN-D4": 48.4, "LC-ωPBE-D3(BJ)": 85.2, "ωB97M-V in C-PCM": 80.5}, {"member": "H₂O₂ with HF, as an oxidant", "note": "Oxidation in several steps. Its zero leaves out the coming together of HF and H₂O₂ from a dilute bath, whose free energy is +10 kJ/mol by ωB97M-V at 1 mol/L, from three waters round each.", "ωB97M-V": 91.6, "PBE0-D3(BJ)": 73.5, "r²SCAN-D4": 47.3, "LC-ωPBE-D3(BJ)": 107.9, "CCSD(T)": 88.8, "ωB97M-V in C-PCM": 93.6}, {"member": "H₂O₂ with F⁻, as an oxidant", "note": "Oxidation in several steps. Its zero leaves out the coming together of F⁻ and H₂O₂ from a dilute bath, whose free energy is −6 kJ/mol by ωB97M-V at 1 mol/L, from three waters round each.", "ωB97M-V": 79.9, "PBE0-D3(BJ)": 68.6, "r²SCAN-D4": 59.1, "LC-ωPBE-D3(BJ)": 101.4, "CCSD(T)": 76.7, "ωB97M-V in C-PCM": 68.2}, {"member": "H₂O₂ with NH₃, as an oxidant", "note": "Oxidation in several steps. Its zero leaves out the coming together of NH₃ and H₂O₂ from a dilute bath, whose free energy is +3 kJ/mol by ωB97M-V at 1 mol/L, from three waters round each.", "ωB97M-V": 46.1, "PBE0-D3(BJ)": 42.4, "r²SCAN-D4": 34.6, "LC-ωPBE-D3(BJ)": 65.1, "CCSD(T)": 49.3, "ωB97M-V in C-PCM": 46.7}, {"member": "H₂O₂ with HCl, as an oxidant", "note": "Oxidation in several steps. Its zero leaves out the coming together of Cl⁻, H₃O⁺ and H₂O₂ from a dilute bath, whose free energy is +42 kJ/mol by ωB97M-V at 1 mol/L, from three waters round each.", "ωB97M-V": 93.3, "PBE0-D3(BJ)": 75.2, "r²SCAN-D4": 46.8, "LC-ωPBE-D3(BJ)": 111.7, "CCSD(T)": 81.5, "ωB97M-V in C-PCM": 89.2}, {"member": "peracetic acid with HF, as an oxidant", "note": "Oxidation in several steps. Its zero leaves out the coming together of C₂H₄O₃ and HF from a dilute bath, whose free energy is +7 kJ/mol by ωB97M-V at 1 mol/L, from three waters round each.", "ωB97M-V": 69.9, "PBE0-D3(BJ)": 59.3, "r²SCAN-D4": 51.7, "LC-ωPBE-D3(BJ)": 85.5, "ωB97M-V in C-PCM": 68.8}, {"member": "H₂SO₅, as an oxidant", "note": "Oxidation in one step. Its zero leaves out the coming together of HSO₅⁻ and H₃O⁺ from a dilute bath, whose free energy is +20 kJ/mol by ωB97M-V at 1 mol/L, from three waters round each.", "ωB97M-V": 80.8, "LC-ωPBE-D3(BJ)": 82.0, "ωB97M-V in C-PCM": 79.6}, {"member": "ClO⁻, as an oxidant", "note": "Oxidation in several steps.", "ωB97M-V": 35.7, "PBE0-D3(BJ)": 35.8, "r²SCAN-D4": 30.3, "CCSD(T)": 37.3, "ωB97M-V in C-PCM": 34.5}]}, {"quantity": "the path's highest free energy above the separate reactants at 25 °C, in kJ/mol", "methods_and_checks": ["Each cluster is a free molecule, whose name gives the bond that breaks after a dash, or as atoms 1 and 2 of its SMILES, and one step's rate isn't a film's etch rate. The functionals' values are def2-TZVPD single points by PySCF 2.15.1, in SMD water unless another continuum is named, on B3LYP-D4's structures, which a learned potential proposed, and with B3LYP-D4's vibrations. Any CCSD(T) is Psi4 1.11's DLPNO, with MP2's correction to the basis limit and ωB97M-V's solvation. The separate reactants are the cluster alone, and the etchant with its waters, each at 1 mol/L but for water, which is pure. Every method's barrier is along the path whose top is the lowest found by ωB97M-V, though it may start from a minimum beside that path, and every method's highest free energy is on that same path, which needn't be the lowest by the other methods. These calculations missed their check against measurements. ωB97M-V's barriers are 13 kJ/mol (17%) off on average for molecules in water, and order 49 of 53 clearly different pairs rightly, but its differences are about as far off as the measured ones are large. Against films' etch rates it's 27 kJ/mol (30%) off for Si, Ge and their compounds, and 44 (54%) too low for metals' oxides. It orders only 24 of 35 clear pairs of films rightly, and wrongly makes nitride faster than silica in dilute HF, and Ge slower than Si in H₂O₂.", {"for": ["OH⁻", "H₃O⁺ (hydrolysis)", "water, helped by H₃PO₄", "water, helped by NH₃", "OH⁻ with N(CH₃)₄⁺"], "about": "Water's own path also runs in such a bath, so a barrier above water's doesn't mean that this etchant slows the step."}, {"for": ["H₃O⁺ (hydrolysis)"], "about": "H₃O⁺ has to stay beside the bond, and one of its own few waters attacks, so its barrier is probably higher than in a bath. "}, {"for": ["HF with H₃O⁺", "F⁻ with NH₄⁺", "HF₂⁻ with NH₄⁺", "OH⁻ with N(CH₃)₄⁺", "H₂O₂ with HF, as an oxidant", "H₂O₂ with F⁻, as an oxidant", "H₂O₂ with NH₃, as an oxidant", "H₂O₂ with HCl, as an oxidant", "peracetic acid with HF, as an oxidant", "H₂SO₅, as an oxidant"], "about": "The etchant's parts start together, and the cost of bringing them together from a dilute bath is left out."}, {"for": ["H₂O₂, as an oxidant", "HO₂⁻, as an oxidant", "peracetic acid, as an oxidant", "H₂O₂ with HF, as an oxidant", "H₂O₂ with F⁻, as an oxidant", "H₂O₂ with NH₃, as an oxidant", "H₂O₂ with HCl, as an oxidant", "peracetic acid with HF, as an oxidant", "H₂SO₅, as an oxidant"], "about": "In our oxidations by peroxides, ωB97M-V is on average 14 kJ/mol (about 12% of the barrier) above CCSD(T) at 100 highest saddles whose O–O is over 1.7 Å, by up to 49, but on average level with it at 292 shorter ones. So a barrier with a long O–O is probably too high, and its choice between two mechanisms with unlike O–O lengths is unreliable."}, {"for": ["H₂O₂, as an oxidant", "HO₂⁻, as an oxidant", "peracetic acid, as an oxidant", "H₂O₂ with HF, as an oxidant", "H₂O₂ with F⁻, as an oxidant", "H₂O₂ with NH₃, as an oxidant", "H₂O₂ with HCl, as an oxidant", "peracetic acid with HF, as an oxidant", "H₂SO₅, as an oxidant", "ClO⁻, as an oxidant"], "about": "The products' complex is the lowest oxidised form that was found, which may lie further steps beyond the last saddle."}, {"for": ["ClO⁻, as an oxidant"], "about": "The search sought only the transfer of the oxidant's O, and not of its Cl, which may be much faster."}], "members": [{"member": "water", "ωB97M-V": 93.9, "PBE0-D3(BJ)": 90.9, "r²SCAN-D4": 85.6, "LC-ωPBE-D3(BJ)": 110.1, "CCSD(T)": 106.9, "ωB97M-V in C-PCM": 101.3}, {"member": "OH⁻", "ωB97M-V": 28.4, "PBE0-D3(BJ)": 32.6, "r²SCAN-D4": 23.9, "LC-ωPBE-D3(BJ)": 36.2, "CCSD(T)": 34.2, "ωB97M-V in C-PCM": 26.2}, {"member": "H₃O⁺ (hydrolysis)", "PBE0-D3(BJ)": 139.5, "r²SCAN-D4": 135.7, "LC-ωPBE-D3(BJ)": 157.9, "CCSD(T)": 153.6, "ωB97M-V in C-PCM": 160.1}, {"member": "HF", "ωB97M-V": 68.4, "PBE0-D3(BJ)": 69.9, "r²SCAN-D4": 64.4, "LC-ωPBE-D3(BJ)": 87.6, "CCSD(T)": 80.1, "ωB97M-V in C-PCM": 75.6}, {"member": "F⁻", "ωB97M-V": 41.2, "PBE0-D3(BJ)": 48.3, "r²SCAN-D4": 44.0, "LC-ωPBE-D3(BJ)": 68.0, "CCSD(T)": 44.9, "ωB97M-V in C-PCM": 31.4}, {"member": "HF₂⁻", "ωB97M-V": 61.2, "PBE0-D3(BJ)": 64.2, "r²SCAN-D4": 55.4, "LC-ωPBE-D3(BJ)": 87.0, "CCSD(T)": 70.9, "ωB97M-V in C-PCM": 58.0}, {"member": "HF with H₃O⁺", "ωB97M-V": 97.4, "PBE0-D3(BJ)": 102.1, "r²SCAN-D4": 99.8, "LC-ωPBE-D3(BJ)": 120.5, "CCSD(T)": 106.3, "ωB97M-V in C-PCM": 124.1}, {"member": "F⁻ with NH₄⁺", "ωB97M-V": 57.5, "PBE0-D3(BJ)": 60.0, "r²SCAN-D4": 57.2, "LC-ωPBE-D3(BJ)": 82.5, "CCSD(T)": 66.9, "ωB97M-V in C-PCM": 46.9}, {"member": "HF₂⁻ with NH₄⁺", "ωB97M-V": 58.9, "PBE0-D3(BJ)": 59.9, "r²SCAN-D4": 55.5, "LC-ωPBE-D3(BJ)": 78.4, "CCSD(T)": 66.7, "ωB97M-V in C-PCM": 56.9}, {"member": "water, helped by H₃PO₄", "ωB97M-V": 102.3, "PBE0-D3(BJ)": 96.7, "r²SCAN-D4": 94.0, "LC-ωPBE-D3(BJ)": 116.3, "ωB97M-V in C-PCM": 102.6}, {"member": "water, helped by NH₃", "ωB97M-V": 54.1, "PBE0-D3(BJ)": 49.7, "r²SCAN-D4": 45.2, "LC-ωPBE-D3(BJ)": 64.0, "ωB97M-V in C-PCM": 52.6}, {"member": "OH⁻ with N(CH₃)₄⁺", "ωB97M-V": 24.8, "PBE0-D3(BJ)": 28.4, "r²SCAN-D4": 20.8, "LC-ωPBE-D3(BJ)": 32.4, "ωB97M-V in C-PCM": 16.1}, {"member": "NH₂O⁻", "ωB97M-V": 13.5, "PBE0-D3(BJ)": 17.5, "r²SCAN-D4": 16.2, "LC-ωPBE-D3(BJ)": 31.4, "CCSD(T)": 19.0, "ωB97M-V in C-PCM": 13.0}, {"member": "H₂O₂, as an oxidant", "ωB97M-V": 98.7, "PBE0-D3(BJ)": 81.4, "r²SCAN-D4": 53.8, "LC-ωPBE-D3(BJ)": 120.4, "CCSD(T)": 95.5, "ωB97M-V in C-PCM": 93.9}, {"member": "HO₂⁻, as an oxidant", "ωB97M-V": 28.2, "PBE0-D3(BJ)": 29.4, "r²SCAN-D4": 19.4, "LC-ωPBE-D3(BJ)": 53.9, "CCSD(T)": 32.2, "ωB97M-V in C-PCM": 19.5}, {"member": "peracetic acid, as an oxidant", "ωB97M-V": 71.9, "PBE0-D3(BJ)": 64.0, "r²SCAN-D4": 48.4, "LC-ωPBE-D3(BJ)": 85.2, "ωB97M-V in C-PCM": 80.5}, {"member": "H₂O₂ with HF, as an oxidant", "ωB97M-V": 91.6, "PBE0-D3(BJ)": 73.5, "r²SCAN-D4": 47.3, "LC-ωPBE-D3(BJ)": 107.9, "CCSD(T)": 88.8, "ωB97M-V in C-PCM": 93.6}, {"member": "H₂O₂ with F⁻, as an oxidant", "ωB97M-V": 79.9, "PBE0-D3(BJ)": 68.6, "r²SCAN-D4": 59.1, "LC-ωPBE-D3(BJ)": 101.4, "CCSD(T)": 76.7, "ωB97M-V in C-PCM": 68.2}, {"member": "H₂O₂ with NH₃, as an oxidant", "ωB97M-V": 46.1, "PBE0-D3(BJ)": 42.4, "r²SCAN-D4": 34.6, "LC-ωPBE-D3(BJ)": 65.1, "CCSD(T)": 49.3, "ωB97M-V in C-PCM": 46.7}, {"member": "H₂O₂ with HCl, as an oxidant", "ωB97M-V": 93.3, "PBE0-D3(BJ)": 75.2, "r²SCAN-D4": 46.8, "LC-ωPBE-D3(BJ)": 111.7, "CCSD(T)": 81.5, "ωB97M-V in C-PCM": 89.2}, {"member": "peracetic acid with HF, as an oxidant", "ωB97M-V": 69.9, "PBE0-D3(BJ)": 59.3, "r²SCAN-D4": 51.7, "LC-ωPBE-D3(BJ)": 85.5, "ωB97M-V in C-PCM": 68.8}, {"member": "H₂SO₅, as an oxidant", "ωB97M-V": 80.8, "LC-ωPBE-D3(BJ)": 82.0, "ωB97M-V in C-PCM": 79.6}, {"member": "ClO⁻, as an oxidant", "ωB97M-V": 35.7, "PBE0-D3(BJ)": 35.8, "r²SCAN-D4": 30.3, "CCSD(T)": 37.3, "ωB97M-V in C-PCM": 34.5}]}, {"quantity": "the free energy of the whole reaction with the neutral reagent, between separate molecules with no explicit water at 25 °C, in kJ/mol", "methods_and_checks": ["Each cluster is a free molecule, whose name gives the bond that breaks after a dash, or as atoms 1 and 2 of its SMILES, and one step's rate isn't a film's etch rate. The functionals' values are def2-TZVPD single points by PySCF 2.15.1, in SMD water unless another continuum is named, on B3LYP-D4's structures, which a learned potential proposed, and with B3LYP-D4's vibrations. Any CCSD(T) is Psi4 1.11's DLPNO, with MP2's correction to the basis limit and ωB97M-V's solvation. The separate reactants are the cluster alone, and the etchant with its waters, each at 1 mol/L but for water, which is pure.", "Against eight measured equilibria, ωB97M-V's net reactions are 28 kJ/mol (109%) too favourable for the four in which HF replaces a borate's OH, and 6 (47%) off on average for the rest.", {"for": ["HF"], "about": "Against the NBS tables (Wagman et al., J. Phys. Chem. Ref. Data 11, Suppl. 2, 1982), ωB97M-V in SMD hydrates a lone HF 14 kJ/mol (43%) too weakly, and a water 4 kJ/mol (16%) too strongly, which by itself makes the side with HF too high."}], "members": [{"member": "water", "ωB97M-V": -132.4, "PBE0-D3(BJ)": -112.4, "r²SCAN-D4": -127.3, "LC-ωPBE-D3(BJ)": -118.0, "CCSD(T)": -127.7, "ωB97M-V in C-PCM": -136.5}, {"member": "HF", "ωB97M-V": -168.2, "PBE0-D3(BJ)": -146.7, "r²SCAN-D4": -164.7, "LC-ωPBE-D3(BJ)": -153.0, "CCSD(T)": -164.0, "ωB97M-V in C-PCM": -169.7}, {"member": "H₂O₂, as an oxidant", "ωB97M-V": -549.2, "PBE0-D3(BJ)": -523.3, "r²SCAN-D4": -539.3, "LC-ωPBE-D3(BJ)": -536.9, "CCSD(T)": -559.4, "ωB97M-V in C-PCM": -551.4}, {"member": "peracetic acid, as an oxidant", "ωB97M-V": -552.6, "PBE0-D3(BJ)": -524.3, "r²SCAN-D4": -533.2, "LC-ωPBE-D3(BJ)": -541.3, "CCSD(T)": -560.0, "ωB97M-V in C-PCM": -552.8}, {"member": "H₂SO₅, as an oxidant", "ωB97M-V": -571.4, "PBE0-D3(BJ)": -545.3, "r²SCAN-D4": -553.9, "LC-ωPBE-D3(BJ)": -562.6, "CCSD(T)": -579.2, "ωB97M-V in C-PCM": -572.7}], "agreement": {"margin": 4.0, "all methods": {"on_each_member's_sign": {"agree": 5, "disagree": 0}, "on_each_pair's_order": {"agree": 9, "disagree": 1}}, "PBE0-D3(BJ) against ωB97M-V": {"on_each_member's_sign": {"agree": 5, "disagree": 0}, "on_each_pair's_order": {"agree": 9, "disagree": 0, "too_close_to_tell": 1}, "mean_difference": 24.4, "mean_absolute_difference_as_percent_of_the_mean_size": 6.2, "mean_absolute_difference_in_changes_between_members_as_percent_of_their_mean_size": 1.7}, "r²SCAN-D4 against ωB97M-V": {"on_each_member's_sign": {"agree": 5, "disagree": 0}, "on_each_pair's_order": {"agree": 9, "disagree": 0, "too_close_to_tell": 1}, "mean_difference": 11.1, "mean_absolute_difference_as_percent_of_the_mean_size": 2.8, "mean_absolute_difference_in_changes_between_members_as_percent_of_their_mean_size": 3.5}, "LC-ωPBE-D3(BJ) against ωB97M-V": {"on_each_member's_sign": {"agree": 5, "disagree": 0}, "on_each_pair's_order": {"agree": 9, "disagree": 0, "too_close_to_tell": 1}, "mean_difference": 12.4, "mean_absolute_difference_as_percent_of_the_mean_size": 3.1, "mean_absolute_difference_in_changes_between_members_as_percent_of_their_mean_size": 1.3}, "CCSD(T) against ωB97M-V": {"on_each_member's_sign": {"agree": 5, "disagree": 0}, "on_each_pair's_order": {"agree": 9, "disagree": 0, "too_close_to_tell": 1}, "mean_difference": -3.3, "mean_absolute_difference_as_percent_of_the_mean_size": 1.7, "mean_absolute_difference_in_changes_between_members_as_percent_of_their_mean_size": 3.3}, "ωB97M-V in C-PCM against ωB97M-V": {"on_each_member's_sign": {"agree": 5, "disagree": 0}, "on_each_pair's_order": {"agree": 9, "disagree": 0, "too_close_to_tell": 1}, "mean_difference": -1.86, "mean_absolute_difference_as_percent_of_the_mean_size": 0.5, "mean_absolute_difference_in_changes_between_members_as_percent_of_their_mean_size": 0.7}}}]}